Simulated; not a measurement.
{"formula": "LiTl2US4", "space_group": "P2/m", "property": "band gap", "method": {"name": "HSE06, without phonons or spin–orbit coupling", "program": "dft", "known_error": "We have no test on such magnets, and in our tests on four magnetic dioxides of actinides HSE06 missed the measured gap by 0.3 eV on average."}, "notes": ["Whether the gap is direct is judged in the zone of the magnetic cell, which is twice as large as the crystal's primitive cell and folds its bands.", "Spin–orbit coupling, which is left out, may narrow this gap.", "In our tests on 202 insulators with thallium, it took 0.15 eV off the gap in the median, and up to 1.0.", "HSE06 with spin–orbit coupling isn't set up here for magnets.", "The remaining notes are on the crystal's structure and ground state.", "A partly filled 5f shell has several states in r²SCAN, and a calculation can end in one that is up to 0.1 eV per atom above the lowest, with another gap and another ranking of the magnetic orders.", "The ground state's moments on uranium are the spins alone, without the orbital moments that spin–orbit coupling brings. The real moments on uranium, and their order, may be quite different, or they may vanish.", "r²SCAN puts the filled 5f levels of uranium too high and the empty ones too low, so the real gap may be much wider than r²SCAN's.", "The ground state's two gaps alone don't show whether spin–orbit coupling has inverted the bands.", "r²SCAN can choose the wrong magnetic order, or give one to a crystal that really has none."], "values": {"band_gap_eV": 1.65, "gap_type": "indirect", "least_direct_gap_eV": 1.72, "band_gap_with_spin_orbit_eV": null}, "structure": {"cell": {"a": 6.578, "b": 4.062, "c": 7.754, "beta": 106.65}, "sites": [["Li", "1a", 0, 0, 0], ["Tl", "1f", 0, 0.5, 0.5], ["Tl", "1g", 0.5, 0, 0.5], ["U", "1e", 0.5, 0.5, 0], ["S", "2m", 0.273, 0, 0.8084], ["S", "2n", 0.2539, 0.5, 0.1967]], "relaxed_in": "r²SCAN", "starting_structure": "a calculated one from the Alexandria database"}, "ground_state": {"method": "r²SCAN", "program": "dft", "energy_above_hull_meV_per_atom": 16, "band_gap_eV": 0.93, "band_gap_with_spin_orbit_eV": 0.65, "magnetic_order": "antiferromagnetic"}, "run_times": {"this_property": ["HSE06 single point with band energies (16 atoms, 30 k-points, bands at 6 k-points, spin-polarised): 11 min on 16 vCPUs (Intel Xeon).", "HSE06 single point with band energies (16 atoms, 30 k-points, bands at 6 k-points, spin-polarised): 9.5 min on 32 vCPUs (Intel Xeon).", "PBEsol+U single point, 2 runs (16 atoms, 9 k-points, spin-polarised): 12 to 20 s each on 4 vCPUs (Intel Xeon).", "PBEsol+U search for the lowest filling of the orbitals (16 atoms, 9 k-points, spin-polarised, light settings): 14 s on 4 vCPUs (Intel Xeon).", "Together these used 8.1 vCPU-hours."]}}